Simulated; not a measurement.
{"formula": "AuSn", "space_group": "P6_3/mmc", "property": "surface energy and work function", "of": {"face": "(0 0 0 1)", "termination": "half a plane of Sn, with Au at 1.40 Å beneath it as cut"}, "method": {"name": "r²SCAN on a slab", "program": "dft", "known_error": "In our r²SCAN tests, work functions were 0.2 eV too low on average and up to 0.7 (37 faces of 16 crystals), and five elements' mean surface energies within 21% of measurement; compounds' are untested."}, "notes": ["The surface stress is rough: in our test on one face of a metal, it went from 0.8 to 1.9 N/m with the mesh and the thickness.", "The cut leaves half of one plane on each side, and a face that ends in a whole plane can have very different values.", "The cut breaks 18.3 Au–Sn (2.88 Å) and 6.1 Au–Au (2.80 Å) bonds per nm², for the two new faces together.", "The slab is bare and stoichiometric. A learned potential (PET-OMat) chose its cut and starting positions, from which r²SCAN relaxed it. A reconstruction may have been missed, and no other thickness was tried.", "The values leave out spin–orbit coupling."], "structure": {"cell": {"a": 4.355, "c": 5.602}, "sites": [["Au", "2a", 0, 0, 0], ["Sn", "2c", "1/3", "2/3", 0.25]], "relaxed_in": "r²SCAN", "starting_structure": "a measured one from the Crystallography Open Database", "slab": {"atoms": 24, "thickness_A": 16.8, "surface_cell": {"a": 4.36, "b": 7.54, "gamma": 90.0}}}, "values": {"surface_energy_J_per_m2": 0.84, "work_function_eV": 4.6, "tensile_surface_stress_averaged_over_directions_N_per_m": 1.9, "outer_atoms_move_out_from_slab_middle_A": {"Sn": 0.03}}, "ground_state": {"method": "r²SCAN", "program": "dft", "energy_above_hull_meV_per_atom": 0, "magnetic_order": "none"}, "notes_on_the_results": {"notes": ["Another cut of this face gives 0.92 J/m², as the mean of its two sides."]}, "run_times": {"this_property": ["The learned potential PET-OMat, first guess at the structure, which DFT may not use (4 atoms): 8 s on 4 vCPUs (Intel Xeon).", "The learned potential PET-OMat, screening and relaxations of candidate slabs, 3 runs (at most 112 atoms): from 33 s (1 face) to 2.3 min (13 faces) on 16 vCPUs, summing to 3.5 min.", "r²SCAN relaxation in a fixed cell, 5 runs (cell with vacuum): from 25 s (12 atoms, 81 k-points, 5 steps) to 30 min (40 atoms, 30 k-points, 8 steps) on 16 vCPUs, summing to 39 min.", "r²SCAN single point, 6 runs: from 15 s (8 atoms, 1,248 k-points) to 2.5 min (40 atoms, 56 k-points, cell with vacuum) on 16 vCPUs (AMD EPYC), summing to 5.9 min.", "r²SCAN single point, 4 runs: from 12 s (4 atoms, 2,028 k-points) to 63 s (4 atoms, 2,184 k-points) on 4 vCPUs (AMD EPYC), summing to 2.7 min.", "Together these used 13 vCPU-hours.", "These runs were for 5 cuts of its faces together."]}}